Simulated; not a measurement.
{"formula": "SrFeIrP2", "space_group": "I-4m2", "property": "magnetic ordering temperature, exchange couplings and magnons", "method": {"name": "r²SCAN linear response, with a classical Monte Carlo", "program": "The DFT code and UppASD 6.0.2"}, "notes": ["The spins are turned slightly, with all the electrons free to relax, and the energy is mapped on E = −Σ J e·e over pairs of unit vectors, so a positive J favours parallel spins.", "The model leaves out anisotropy, which can hold a collinear order against a small gain.", "The Curie–Weiss temperature is much rougher than an ordering temperature, and can have the wrong sign where couplings compete.", "A coupling's neighbours are the number of such pairs that an atom of its first site has, on average.", "The values leave out spin–orbit coupling.", "The remaining notes are on the crystal's structure and ground state.", "r²SCAN puts the magnetic metals Cr, Fe and Co too low in energy beside many of their compounds, so one that has been made can seem unstable, most of all where that element is among its competing phases.", "r²SCAN can give a metal moments that are too large, or that the real one lacks, and can choose the wrong order."], "caution": "Some of these results are doubtful; see the notes after them.", "values": {"neel_temperature_K": null, "mean_field_temperature_K": null, "curie_weiss_temperature_K": -961, "model_keeps_the_order": false, "magnon_bandwidth_meV": null, "mean_spins_with_what_they_induce_μB": {"Fe": 2.01}, "chief_couplings": [{"pair": "Fe–Fe", "distance_Å": 3.95, "neighbours": 4, "spins": "opposed", "J_meV": -50.1}, {"pair": "Fe–Fe", "distance_Å": 5.59, "neighbours": 2, "spins": "parallel", "J_meV": -5.5}, {"pair": "Fe–Fe", "distance_Å": 5.59, "neighbours": 2, "spins": "parallel", "J_meV": -3.0}, {"pair": "Fe–Fe", "distance_Å": 7.9, "neighbours": 4, "spins": "parallel", "J_meV": -5.0}, {"pair": "Fe–Fe", "distance_Å": 8.54, "neighbours": 8, "spins": "opposed", "J_meV": -0.7}, {"pair": "Fe–Fe", "distance_Å": 8.54, "neighbours": 8, "spins": "parallel", "J_meV": -0.3}, {"pair": "Fe–Fe", "distance_Å": 8.83, "neighbours": 4, "spins": "opposed", "J_meV": 2.2}, {"pair": "Fe–Fe", "distance_Å": 8.83, "neighbours": 4, "spins": "opposed", "J_meV": -0.6}, {"pair": "Fe–Fe", "distance_Å": 11.17, "neighbours": 2, "spins": "parallel", "J_meV": -2.6}, {"pair": "Fe–Fe", "distance_Å": 11.17, "neighbours": 2, "spins": "parallel", "J_meV": -1.5}]}, "structure": {"cell": {"a": 3.95, "c": 11.642}, "sites": [["Sr", "2a", 0, 0, 0], ["Fe", "2c", 0, 0.5, 0.25], ["Ir", "2d", 0, 0.5, 0.75], ["P", "4e", 0, 0, 0.3527]], "relaxed_in": "r²SCAN", "starting_structure": "a calculated one from the Alexandria database"}, "ground_state": {"method": "r²SCAN", "program": "dft", "energy_above_hull_meV_per_atom": 74, "magnetic_order": "antiferromagnetic"}, "notes_on_the_results": {"notes": ["The state that began with all its spins parallel has lost its moments, and lies 6.1 meV per spin above this order in r²SCAN, which is far less than parallel spins do in the model. So its spins don't follow the model, and none of these values can be relied on.", "In this calculation it is a metal.", "All of one atom's couplings add up to: Fe +144 meV. In such a sum each counts as positive where it favours this order. The model fades them out between 12 and 24 Å, and each sum is of the faded ones, though the chief couplings are given whole. In the model, parallel spins lie 195 meV per spin above this order, with the structure held.", "Cooled in UppASD, the model ends in a spiral or canted state, 7.3 meV per spin below this order. That gain is 9.4% of the cooled state's energy. In that state the Fe–Fe pairs at 3.95 Å that are opposed in this order have a mean cosine of −0.84, and the Fe–Fe pairs at 7.90 Å that are parallel in this order have a mean cosine of +0.42.", "In a classical Monte Carlo (UppASD) the cooled state orders at 208 K, against 600 K in mean field. Since that state isn't the collinear order that was calculated, neither of its temperatures is given as a value. Couplings from small turns may not hold so far from the calculated order, so they suggest only that turning some spins would lower it.", "The response is on a k-mesh of 648 points, with a smearing of 0.1 eV.", "A metal's distant couplings converge slowly. In our test on 142 metals of up to 16 atoms, by the force theorem, a k-mesh 1.5 times as fine, with the couplings faded out by 36 Å, changed the mean-field temperature by a median 1%. It changed those stiffnesses and magnon speeds that we would give as values by a median 3%, and one in ten by over 14%, and it reversed the order's stability against small turns in 9 of the metals.", "The remaining notes are on the crystal's structure and ground state.", "In its magnetic order, a distortion strains the crystal by up to 0.5%, which is averaged out in the structure that is given."]}, "run_times": {"this_property": ["r²SCAN single point (10 atoms, 96 k-points, spin-polarised, light settings): 13 s on 4 vCPUs (AMD EPYC).", "r²SCAN single point with exchange couplings (10 atoms, 648 k-points, spin-polarised): 5.1 min on 16 vCPUs (Intel Xeon).", "UppASD, classical Heisenberg Monte Carlo temperature scan with the model's ground state (2 spins and 640 couplings per cell, supercells of some thousands of spins): 7.3 min on 2 vCPUs (Intel Xeon).", "Together these used 97 vCPU-minutes."]}}